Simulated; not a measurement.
{"formula": "Ta2PtC", "space_group": "R-3m", "property": "optical response and colour of a metal", "method": {"name": "r²SCAN", "program": "dft", "known_error": "In our tests on 21 metals, its reflectance near 633 nm missed the measured one by 4 percentage points in the median, but by 19 to 28 in copper, TiN and AuAl₂, and in an earlier test by 38 in VN."}, "notes": ["The spectrum is that of independent particles, without local fields or spin–orbit coupling. The free electrons' damping isn't calculated, but taken as 0.1 eV. The transitions between bands are smeared by 0.1 eV, and their lifetimes, which would smooth peaks and dips, are left out.", "A reflectance is a flat surface's at normal incidence, and the colour is that of its mirror reflection in daylight. They and ε are means over polarisations. The film is free-standing and has that mean ε, and the sunlight is AM1.5G. The sphere is far smaller than the wavelength, and a value for a range is a mean over photon energy. The dip is the lowest clear local minimum from 390 to 750 nm, and its place is only rough.", "The lowest plasmon is taken as the first energy at which ε₁ rises through zero with an ε₂ under 2, or under 5 if that zero is sharp. The strongest peak of energy loss can lie far higher. Over 8 eV ε₁ often grazes zero, so the plasmon can be many eV wide, and another zero could have counted. Its energy hasn't been tested against measurement."], "structure": {"cell": {"a": 3.087, "c": 20.611}, "sites": [["Ta", "6c", 0, 0, 0.2264], ["Pt", "3a", 0, 0, 0], ["C", "3b", 0, 0, 0.5]], "relaxed_in": "r²SCAN", "starting_structure": "a calculated one from the Alexandria database"}, "values": {"unscreened_plasma_energy_of_free_electrons_eV": 5.37, "least_unscreened_plasma_energy_over_polarisations_eV": 3.16, "polarisation_of_plasmon_and_onset": "across c", "lowest_plasmon_eV": 18.71, "interband_onset_eV": null, "reflectance_percent": {"450 nm": 47, "550 nm": 51, "633 nm": 55, "650 nm": 55}, "permittivity_at_633_nm": {"ε1": 0.6, "ε2": 21}, "dip_in_reflectance": {"wavelength_nm": 410, "reflectance_percent": 45}, "interband_ε2": {"0.5 eV": 35, "0.75 eV": 38, "1 eV": 42, "1.25 eV": 26, "1.5 eV": 22, "2 eV": 21, "3 eV": 15, "5 eV": 11}, "colour_CIELAB": {"L*": 77, "a*": 3, "b*": 5, "C*": 6}, "sunlight_absorbed_by_an_opaque_piece_percent": 41, "daylight_through_a_10_nm_film_percent": 25, "width_of_hyperbolic_range_eV": 0.0, "absorption_of_a_small_sphere_in_water_um2_per_um3": {"400 to 700 nm": 14, "700 to 1350 nm": 4.8}, "mean_interband_ε2_from_800_to_2500_nm": 33}, "ground_state": {"method": "r²SCAN", "program": "dft", "energy_above_hull_meV_per_atom": 102, "magnetic_order": "none"}, "notes_on_the_results": {"notes": ["The free electrons' plasma energy is 5.37 eV (6.2 across c and 3.2 along c). The plasmon is given for light polarised across c, where the crystal conducts best. That polarisation's ε₁ first rises through zero at 2.32 eV, but with an ε₂ of 14 that is too damped to count as a plasmon. The lowest zero that is sharp, or has little loss, is the plasmon at 18.71 eV.", "Up to 8 eV, the mean ε₂ of the transitions between bands has a local peak of 42 at 0.9 eV. For light polarised across c, the ε₂ of the transitions between bands is already over 1 at 0.3 eV, the lowest energy that is looked at, so no onset is given. A clear window, in which it stays under 1 just above the plasmon, is looked for only where the plasmon lies under 5 eV.", "At 633 nm, by axis, ε is −2.6 + 19i across c and 7.1 + 25i along c. Depending on the polarisation, it reflects 56% across c and 54% along c, a contrast of 2 points.", "The absorption of a small sphere of it in water has no strong, clear peak between 0.5 and 5 eV, but rises to 42 μm² per μm³ by 5 eV. The sphere's plasmon needs ε₁ near −3.5 and a small ε₂.", "From 0.47 eV to 2.32 eV, ε₁ is negative for one polarisation and positive for another, and that is the widest of several such stretches. But to count as hyperbolic it has to be larger in size than ε₂ in both, and no such range is 0.05 eV wide. Within that stretch it comes nearest at 0.72 eV, where ε is −38 + 50i across c and 19 + 34i along c."]}, "run_times": {"this_property": ["r²SCAN single point with independent-particle optics (4 atoms, 1,323 k-points, 60 bands, k·p interpolation between the k-points): 32 s on 4 vCPUs (AMD EPYC)."]}}